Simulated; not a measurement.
{"formula": "CaCo2O4", "space_group": "Pnma", "property": "large polarons", "method": {"name": "r²SCAN+U (U = 2.3 eV on Co), by Fröhlich's model and Feynman's solution of it, from the band masses, the Born charges and the vibrations at Γ", "program": "dft", "known_error": "In our tests on six simple semiconductors and halides, the electrons' coupling lay within 20% of the value that follows from measurements in five (listed by Devreese, arXiv:cond-mat/0004497) and was half of it in CuCl (whose measured phonon we took from memory), and holes, edges of d or f bands and compounds of Pb, Bi or Po weren't tested."}, "notes": ["Masses are in electron masses, at the polar phonons' energy from each band edge, and α is the Fröhlich coupling. The model leaves out short-range forces, which can trap a carrier whatever its α.", "Here k is in the reciprocal vectors of the cell that is given.", "The remaining notes are on the crystal's structure and ground state.", "A real form can lie above another if it is made at high pressure or temperature. DFT can also misrank two forms, as r²SCAN puts rutile above anatase, and hcp Co above bcc.", "In a compound of low-spin Fe, Co or Ni without moments, the gap in r²SCAN+U can be too wide as well as too narrow."], "caution": "Some of these results are doubtful; see the notes after them.", "structure": {"cell": {"a": 8.787, "b": 2.898, "c": 10.268}, "sites": [["Ca", "4c", 0.2386, 0.25, 0.1638], ["Co", "4c", 0.0559, 0.25, 0.3884], ["Co", "4c", 0.0839, 0.25, 0.9024], ["O", "4c", 0.0809, 0.25, 0.5719], ["O", "4c", 0.3023, 0.25, 0.8454], ["O", "4c", 0.3861, 0.25, 0.5238], ["O", "4c", 0.4688, 0.25, 0.2878]], "relaxed_in": "r²SCAN+U (U = 2.3 eV on Co)", "starting_structure": "a calculated one from the Materials Project"}, "values": {"electron_frohlich_coupling": 1.33, "electron_polaron_binding_meV": 93, "electron_polaron_mass_m_e": null, "hole_frohlich_coupling": 2.0, "hole_polaron_binding_meV": 142, "hole_polaron_mass_m_e": 9.3, "mean_longitudinal_polar_phonon_meV": 69}, "ground_state": {"method": "r²SCAN+U", "program": "dft", "energy_above_hull_meV_per_atom": 39, "magnetic_order": "none"}, "notes_on_the_results": {"notes": ["ε∞ is 6.26 and ε₀ is 10.3, and 1/ε∞ − 1/ε₀, as a mean over directions, is 0.0630. The longitudinal polar modes that screen most lie between 38 and 87 meV.", "Electrons, at Γ: the conductivity mass is 2.3, and α uses ⟨√m⟩² = 2.2. Summed over the polar modes, α is 1.33, and with a mean phonon of 69 meV the length √(ħ/2mω) is 5.0 Å. That is only a few atomic spacings, so the model's values are rough. The polaron is bound by 92.9 meV, and its mass is 2.9. Another valley at a point near k = (0, 0.5, 0.5), 0.08 eV further from the gap, is left out. By another interpolation of the bands, summed over the whole zone with any other valleys, the conductivity mass is about 3.9 instead, so the polaron's mass counts as no value.", "Holes, at Γ: the conductivity mass is 6.2, and α uses ⟨√m⟩² = 4.9. Summed over the polar modes, α is 2.00, and with a mean phonon of 69 meV the length √(ħ/2mω) is 3.4 Å. The polaron is bound by 142 meV, and its mass is 9.3. So heavy a carrier, with so short a length, may really be a small polaron, which this model doesn't describe.", "Each band within 0.12 eV of an edge is calculated out to 0.4 Å⁻¹ from it, and interpolated smoothly between the calculated directions. The conductivity mass is from the carriers' mean squared speed in those bands, by Boltzmann's weights. Their kT is set to two fifths of the phonons' energy, so that a parabolic band's current would be carried at that energy.", "For the coupling and the range of masses, a band is taken as a parabola in each direction, which understates α and the polaron's mass where it flattens further out. Where it doesn't reach the phonons' energy, the parabola is fitted where it comes nearest to that, and is rough. In the coupling, a split-off band counts by its Boltzmann factor at 300 K, or is left out if it's over 0.04 eV away and flat in some direction. A polaron's mass is the conductivity mass times the factor that Feynman's whole solution gives for the ellipsoid that best fits its band.", "The remaining notes are on the crystal's structure and ground state.", "The crystal lies 39 meV per atom above another structure of this formula, one from the Materials Project in space group Pmmn."]}, "run_times": {"this_property": ["r²SCAN+U DFPT Γ-point phonons, permittivity and Born charges with their ground state (28 atoms, 81 k-points, further k-points of its own for the field's response): 3.0 min on 16 vCPUs (AMD EPYC).", "r²SCAN+U single point with band energies, 4 runs (28 atoms, 162 k-points): from 12 s (bands at 11 k-points) to 22 s (bands at 56 k-points) on 16 vCPUs (AMD EPYC), summing to 60 s.", "Together these used 63 vCPU-minutes."]}}